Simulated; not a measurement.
{"material": "amorphous As₃₂Ge₁₈Se₃₁S₁₉", "family": "infrared chalcogenide glasses", "design": {"base": "As", "second": "Ge", "second_percent": 18, "third": "S", "third_percent": 19, "fourth": "Se", "fourth_percent": 31}, "nominal_atomic_percent": {"As": 32.0, "Ge": 18.0, "S": 19.0, "Se": 31.0}, "method": "One cell of this glass, which learned potentials quenched from the melt and DFT then relaxed. One cell's values scatter about the glass's. The melts were cooled under a load, which was chosen to bring six trial glasses near their measured densities. So fast a quench leaves more disorder than a real glass has, and the composition may really crystallise or unmix. VASP then calculated the cells in r²SCAN+rVV10 at one k-point, without spin. A cell counts as relaxed if no force is over 0.15 eV/Å. A learned potential proposes how the ions follow a strain or a field, and directions in which it slides are pinned. That can leave one cell's modulus a fifth too high. The moduli are Voigt's averages, an upper bound. Neighbours are counted within 0.4 Å of the sum of their covalent radii but not across four-membered rings, and their means are over the atoms. The mean bond length averages each kind of bond's median. The formation energy is from the elements' crystals and molecules, whose runs had their own cutoff and k-meshes, with no correction. The electrons' responses are plain r²SCAN's. The spectrum is of independent electrons on a finer mesh, with the empty bands raised by HSE06's shift. Tauc's line is fitted where α is 100,000 to 400,000 per cm. The index is at 1550 nm, from that spectrum alone. The index leaves out the defects' absorption, below the Tauc gap or under 0.25 eV in r²SCAN. A nearly gapless cell's index can be a fifth from the others'.", "check_against_measurements": {"summary": "Against measurements on chalcogenide films and glasses, this method's mean error, and its root-mean-square error in a change, were: density 3% low and 4% (32 cases, and 1 with no value); Young's modulus 14% low and 20% (32 cases); index 7% high and 11% (18 cases); dielectric constant κ 4% high and 24% (8 cases, and 2 with no value); Tauc gap 22% low and 29% (27 cases). Over amorphous materials of all sorts, they were 1% high and 2% for 50 bond lengths, and 1% high and 13% for 53 coordination numbers. Between like materials the Tauc gap did no better than predicting no change. There were too few cases to judge dielectric constant κ. No formation energy or thermal conductivity was compared.", "properties": {"density": {"bar": "met", "least_change_taken_as_resolved": "10%"}, "Young's modulus": {"bar": "missed, with an error in a change of 20%, against a bar of 13% and 44% for predicting no change", "least_change_taken_as_resolved": "22%"}, "refractive index": {"bar": "missed, with an error in a change of 11%, against a bar of 3.5% and 22% for predicting no change", "least_change_taken_as_resolved": "13%"}, "mean bond length": {"bar": "missed, with an error in a change of 2.7% among films, against a bar of 2% and 22% for predicting no change", "least_change_taken_as_resolved": "4%"}, "mean coordination number": {"bar": "missed, with an error in a change of 13% (15% among films), against a bar of 10% and 69% for predicting no change", "least_change_taken_as_resolved": "17%"}}, "failed": {"Tauc gap, between like materials": "an error in a change of 29%, against a bar of 9% and 24% for predicting no change"}}, "atoms_in_the_cell": {"As": 32, "Ge": 18, "S": 19, "Se": 31}, "density_g_per_cm3": 4.074, "youngs_modulus_gpa": 22.006, "mean_coordination": 2.66, "mean_bond_length_angstrom": 2.385, "formation_energy_ev_per_atom": -0.112, "bulk_modulus_gpa": 15.801, "shear_modulus_gpa": 8.678, "failures": [], "structure_from_the_learned_potential": {"cubic_cell_side_angstrom": 14.031, "positions_angstrom": {"As": [[12.207, 0.445, 5.075], [4.55, 0.85, 10.866], [13.527, 4.003, 13.451], [5.612, 1.928, 12.832], [13.989, 11.16, 1.679], [11.373, 13.904, 1.92], [8.493, 3.695, 1.574], [2.058, 11.098, 2.991], [6.561, 0.557, 9.428], [11.893, 8.609, 13.114], [2.835, 10.346, 10.81], [3.94, 0.47, 6.839], [5.371, 5.398, 6.403], [5.1, 12.932, 8.38], [10.102, 0.864, 6.6], [4.167, 3.144, 9.978], [0.568, 6.16, 12.824], [3.511, 11.652, 1.022], [13.488, 3.185, 7.475], [0.47, 7.346, 0.966], [6.499, 12.007, 6.537], [5.7, 4.131, 11.679], [13.48, 1.378, 10.716], [7.73, 4.076, 9.004], [1.793, 12.521, 9.899], [12.798, 7.065, 11.408], [1.618, 13.216, 4.073], [3.582, 7.215, 11.717], [5.883, 2.631, 8.21], [3.569, 4.906, 12.737], [1.555, 10.762, 13.793], [0.537, 13.369, 11.85]], "Ge": [[5.878, 0.01, 5.337], [12.419, 8.746, 5.518], [10.041, 11.221, 5.942], [0.526, 5.929, 5.168], [5.844, 3.027, 3.724], [9.553, 12.576, 13.084], [1.899, 5.488, 1.811], [8.986, 11.354, 1.983], [9.384, 8.479, 3.928], [9.355, 2.451, 13.605], [10.278, 3.921, 8.335], [9.971, 8.932, 11.574], [9.454, 5.837, 12.916], [3.51, 0.302, 2.95], [11.06, 5.609, 5.289], [6.193, 9.605, 11.337], [4.659, 8.29, 8.442], [12.959, 10.521, 10.217]], "S": [[0.114, 11.635, 8.696], [12.222, 10.8, 6.32], [0.979, 4.902, 7.125], [12.808, 11.954, 11.954], [11.427, 1.652, 3.324], [10.278, 3.674, 5.999], [9.086, 6.945, 11.029], [0.125, 8.624, 10.447], [10.682, 1.627, 8.613], [5.509, 13.438, 3.217], [10.203, 3.91, 12.107], [3.088, 9.846, 8.597], [10.709, 11.122, 0.591], [5.63, 7.801, 12.497], [12.821, 5.299, 3.936], [4.786, 11.337, 11.543], [2.401, 5.631, 3.988], [11.515, 8.942, 3.464], [6.618, 2.479, 1.695]], "Se": [[13.78, 13.577, 1.473], [3.521, 2.524, 3.742], [2.764, 12.468, 6.135], [13.975, 2.046, 5.441], [2.45, 8.662, 0.562], [7.833, 13.002, 0.793], [11.542, 7.104, 7.028], [9.189, 6.156, 3.942], [4.136, 5.574, 0.94], [7.299, 1.918, 5.264], [7.461, 5.894, 7.47], [8.168, 10.177, 12.579], [0.855, 3.056, 11.7], [4.728, 7.734, 6.135], [3.118, 14.005, 0.644], [9.415, 12.521, 4.064], [7.852, 1.178, 12.271], [9.66, 12.743, 7.699], [6.766, 9.212, 9.082], [10.737, 9.929, 9.552], [4.01, 6.288, 9.507], [0.808, 3.437, 1.378], [4.569, 10.926, 5.573], [10.901, 6.943, 0.432], [0.681, 8.318, 5.333], [0.759, 1.5, 8.708], [7.898, 9.273, 2.287], [7.536, 5.463, 0.226], [11.304, 1.06, 13.815], [5.907, 5.363, 4.029], [8.725, 9.281, 6.069]]}}, "structure_relaxed_by_dft": {"cubic_cell_side_angstrom": 14.02, "positions_angstrom": {"As": [[12.257, 0.412, 5.039], [4.425, 0.937, 10.987], [13.413, 4.016, 13.526], [5.567, 2.059, 12.919], [0.017, 11.161, 1.599], [11.488, 13.911, 1.915], [8.595, 3.667, 1.617], [2.098, 11.037, 2.974], [6.437, 0.54, 9.549], [11.816, 8.59, 13.086], [2.786, 10.337, 10.758], [3.89, 0.494, 6.783], [5.451, 5.401, 6.432], [4.962, 12.956, 8.413], [10.167, 0.856, 6.605], [4.096, 3.19, 9.969], [0.495, 6.157, 12.854], [3.589, 11.525, 0.955], [13.473, 3.15, 7.399], [0.434, 7.341, 1.018], [6.465, 11.998, 6.654], [5.625, 4.219, 11.663], [13.345, 1.316, 10.716], [7.719, 4.03, 9.053], [1.755, 12.514, 9.855], [12.718, 7.047, 11.377], [1.609, 13.216, 3.929], [3.517, 7.239, 11.696], [5.846, 2.598, 8.263], [3.497, 4.925, 12.768], [1.585, 10.702, 13.7], [0.55, 13.368, 11.837]], "Ge": [[5.896, 14.011, 5.37], [12.423, 8.722, 5.508], [10.046, 11.236, 5.94], [0.538, 5.894, 5.194], [5.905, 2.997, 3.736], [9.594, 12.647, 13.073], [1.897, 5.485, 1.834], [9.008, 11.417, 1.998], [9.424, 8.512, 3.906], [9.388, 2.456, 13.597], [10.194, 3.898, 8.326], [9.895, 8.928, 11.579], [9.381, 5.835, 12.9], [3.558, 0.273, 2.847], [11.033, 5.581, 5.274], [6.16, 9.619, 11.337], [4.626, 8.292, 8.409], [12.924, 10.509, 10.199]], "S": [[0.075, 11.634, 8.66], [12.229, 10.79, 6.303], [1.033, 4.825, 7.122], [12.833, 11.92, 11.968], [11.497, 1.681, 3.293], [10.186, 3.669, 5.971], [8.98, 6.95, 11.019], [0.108, 8.624, 10.488], [10.737, 1.605, 8.614], [5.519, 13.351, 3.256], [10.281, 3.939, 12.134], [3.047, 9.854, 8.529], [10.729, 11.175, 0.602], [5.558, 7.834, 12.516], [12.832, 5.23, 3.956], [4.749, 11.357, 11.511], [2.409, 5.596, 4.008], [11.563, 8.96, 3.429], [6.779, 2.371, 1.765]], "Se": [[13.905, 13.591, 1.386], [3.579, 2.487, 3.654], [2.751, 12.494, 6.024], [0.091, 1.92, 5.446], [2.454, 8.597, 0.55], [7.891, 13.1, 0.817], [11.532, 7.081, 7.015], [9.216, 6.191, 3.87], [4.137, 5.618, 0.963], [7.317, 1.893, 5.31], [7.506, 5.896, 7.505], [8.123, 10.208, 12.586], [0.618, 3.125, 11.638], [4.775, 7.729, 6.106], [3.285, 13.881, 0.532], [9.413, 12.578, 4.084], [7.793, 1.283, 12.275], [9.725, 12.742, 7.733], [6.731, 9.227, 9.081], [10.702, 9.88, 9.538], [3.957, 6.304, 9.475], [0.906, 3.406, 1.311], [4.638, 10.906, 5.6], [10.738, 7.003, 0.451], [0.699, 8.287, 5.372], [0.692, 1.485, 8.738], [7.896, 9.349, 2.315], [7.486, 5.325, 0.213], [11.333, 1.015, 13.747], [5.951, 5.318, 4.029], [8.758, 9.272, 6.068]]}}, "run_times": ["melt and quench on a learned NEP in LAMMPS, and an anneal on PET-MAD-S 1.6, 6 runs (100 atoms): 1,008 to 1,292 s each on 4 vCPUs (AMD EPYC).", "r²SCAN+rVV10 relaxation in VASP, 6 runs (100 atoms): 331 to 1,889 s each on 16 vCPUs (AMD EPYC, Intel Xeon).", "r²SCAN response to a field in VASP, 4 runs (100 atoms): 1,175 to 2,021 s each on 16 vCPUs (AMD EPYC, Intel Xeon).", "r²SCAN+rVV10 force constants in VASP, 4 runs (100 atoms): 351 to 1,100 s each on 16 vCPUs (AMD EPYC, Intel Xeon).", "r²SCAN+rVV10 elastic constants in VASP, 6 runs (100 atoms): 642 to 1,239 s each on 16 vCPUs (AMD EPYC, Intel Xeon).", "HSE06 levels in VASP, 4 runs (100 atoms): 134 to 193 s each on 16 vCPUs (AMD EPYC).", "r²SCAN optical spectrum in VASP, 4 runs (100 atoms): 520 to 685 s each on 16 vCPUs (AMD EPYC, Intel Xeon)."]}